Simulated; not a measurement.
{"formula": "Fe2P2O7", "space_group": "C2/m", "property": "band gap", "method": {"name": "HSE06, without phonons or spin–orbit coupling", "program": "dft", "known_error": "In our tests on 44 magnetic insulators of 3d metals, HSE06 missed the measured gap, mostly an edge of absorption, by 0.7 eV on average, and was usually too wide."}, "notes": ["Whether the gap is direct is judged in the zone of the magnetic cell, which is twice as large as the crystal's primitive cell and folds its bands.", "Excitations within a partly filled d shell can absorb light far below this gap.", "The remaining notes are on the crystal's structure and ground state.", "A measured crystal that otherwise matches it is reported with a distortion to a lower symmetry, which the calculated one lacks.", "r²SCAN+U can choose the wrong magnetic order, or give one to a crystal that really has none."], "structure": {"cell": {"a": 6.621, "b": 8.561, "c": 4.449, "beta": 103.97}, "sites": [["Fe", "4g", 0, 0.3075, 0], ["P", "4i", 0.2153, 0, 0.4067], ["O", "2c", 0, 0, 0.5], ["O", "4i", 0.3769, 0, 0.7149], ["O", "8j", 0.2219, 0.1477, 0.2184]], "relaxed_in": "r²SCAN+U (U = 2.5 eV on Fe)", "starting_structure": "a guess, made by putting other elements into another crystal's structure, and relaxing or resizing it with learned potentials"}, "values": {"band_gap_eV": 4.01, "gap_type": "indirect", "least_direct_gap_eV": 4.06, "sizes_of_the_largest_moments_within_atomic_spheres_μB": {"Fe": 3.49}}, "ground_state": {"method": "r²SCAN+U", "program": "dft", "energy_above_hull_meV_per_atom": 8, "band_gap_eV": 3.23, "magnetic_order": "antiferromagnetic"}, "notes_on_the_results": {"notes": ["The remaining notes are on the crystal's structure and ground state.", "The crystal lies 8 meV per atom above another structure of this formula, a measured one (COD 4000291) in space group P2_1/c."]}, "run_times": {"this_property": ["HSE06 single point with band energies (22 atoms, 24 k-points, bands at 6 k-points, spin-polarised): 72 s on 16 vCPUs (Intel Xeon)."]}}